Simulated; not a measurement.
{"formula": "Sc2MgIn", "space_group": "Cmcm", "property": "electric field gradients and quadrupole couplings", "method": {"name": "r²SCAN", "program": "our DFT code", "known_error": "In our tests on 74 crystals, none a known magnet or with a U, 83 quadrupole couplings lay typically 10% from the measured ones, but small ones can be far off, and in four salts with nearly degenerate d orbitals Fe's Mössbauer splittings were mostly 1.6 to 3 times too large."}, "notes": ["The gradients are for atoms at rest. Vzz is the tensor's principal value of largest size. A coupling is the size of eQVzz/h, for the isotope's tabulated quadrupole moment Q (Stone, IAEA, INDC(NDS)-0833, 2021).", "Spin–orbit coupling is left out, which can move the gradients at and beside In. In our tests it moved some heavy elements' by next to nothing, and Bi's in Bi₂Se₃ by over half.", "The gradients are those of the magnetic state, whose order, uneven filling of the orbitals or slight distortion can give a site a gradient or an asymmetry that the structure's symmetry forbids. Where it makes a site's atoms differ, the largest is given. An NQR line leaves out the hyperfine field of that order, which would split it."], "caution": "Some of these results are doubtful; see the notes after them.", "structure": {"cell": {"a": 6.696, "b": 10.475, "c": 5.117}, "sites": [["Sc", "8g", 0.2443, 0.104, 0.25], ["Mg", "4c", 0, 0.36, 0.25], ["In", "4c", 0, 0.8455, 0.25]], "relaxed_in": "r²SCAN", "starting_structure": "a calculated one from the Open Quantum Materials Database"}, "values": {"sites": {"Sc": {"Vzz_1e21_V_per_m2": -0.87, "asymmetry": 0.51, "isotope": "45Sc", "quadrupole_coupling_size_MHz": 4.62, "highest_NQR_line_MHz": 0.964}, "Mg": {"Vzz_1e21_V_per_m2": 0.39, "asymmetry": 0.37, "isotope": "25Mg", "quadrupole_coupling_size_MHz": 1.89, "highest_NQR_line_MHz": 0.554}, "In": {"Vzz_1e21_V_per_m2": 1.22, "asymmetry": 0.69, "Vzz_axis": "along a (towards a neighbouring Mg)", "isotope": "115In", "quadrupole_coupling_size_MHz": 22.8, "highest_NQR_line_MHz": 3.65}}}, "ground_state": {"method": "r²SCAN", "program": "our DFT code", "energy_above_hull_meV_per_atom": 0, "magnetic_order": "antiferromagnetic"}, "notes_on_the_results": {"notes": ["By Löwdin's projections, In's p orbital along the axis of Vzz holds 1.09 electrons, and the two across it 1.06 each on average. These counts move charge from anions to cations, so they compare only between sites with like neighbours, and to about 0.03 electron. In our tests an imbalance of under 0.2 electron followed the gradient poorly.", "At Sc and Mg, a coarser mesh of k-points may change the gradient by up to a quarter, or by 0.04 × 10²¹ V/m² where it is small.", "The remaining notes are on the crystal's structure and ground state.", "An estimate puts this formula's other structure higher. It rests on a stored DFT result in VASP's r²SCAN, shifted by a fit to the scale of our DFT code's r²SCAN. Only the shift depends on a structure that a learned potential relaxed.", "DFT often gives a metal weak moments that the real one lacks, so this one's may not be real.", "In its magnetic order, a distortion strains the crystal by up to 0.7% and shifts atoms by up to 0.02 Å, which is averaged out in the structure that is given."]}, "run_times": {"this_property": ["Our DFT code, r²SCAN single point with electric field gradients, 2 runs (16 atoms, spin-polarised): 34 s (256 k-points) and 91 s (560 k-points) on 16 vCPUs (AMD EPYC).", "Our DFT code, r²SCAN single point (16 atoms, 256 k-points, spin-polarised): 45 s on 16 vCPUs (AMD EPYC).", "Together these used 45 vCPU-minutes."]}}